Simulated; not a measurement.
{"material": "Nb5Ga3", "space_group": "I4/mcm (140)", "method": "Plane-wave PAW DFT in our DFT code, on a perfect, fully ordered crystal, which may really be disordered, or stable only at another pressure or temperature. The main method, r²SCAN, relaxed it at 0 K within its space group, and searched its primitive cell for a lower electronic or magnetic state. Its Fermi surface is in r²SCAN, PBEsol, LAK (the meta-GGA of Lebeda, Aschebrock and Kümmel), HSE06 and r²SCAN with spin–orbit coupling, all from that structure and any moments, with no further search. Spin–orbit coupling is left out unless it's named. The interpolated bands were cut into sheets at a row of energies, for a thermal mean at 295 K, and Chambers's formula was summed over the electrons' semiclassical orbits on them, without magnetic breakdown. Except in any section on phonons, the scattering isn't calculated. Every state is assumed to have either the same mean free path λ or the same relaxation time, whose size then cancels from the weak-field Hall coefficient. In r²SCAN, PBEsol, LAK, HSE06 and r²SCAN with spin–orbit coupling the sheets are the program's coarser ones, since the run with the usual ones failed. The Hall tensors for assumed scattering in r²SCAN, PBEsol, LAK, HSE06 and r²SCAN with spin–orbit coupling, at 295 K, and any bands' parts of them, come instead from further runs, in which our own code summed the weak-field limit of Chambers's formula over the sheets' triangles, with no orbits. Those sheets were cut at the usual accuracy.", "definitions": "The Hall tensor R is that of E = (R B) × J, and is negative for electrons. Its mean is a third of its trace. The Hall density is 1/|eR|, from that mean, and counts the carriers only for a single round pocket. ρλ is the resistivity times an equal path, and its mean is that of the mean conductivity. The Hall mobility is the size of the mean R over the mean resistivity, so in an anisotropic metal it mixes directions. It's left out where the anisotropy is extreme, or puts it above the mobility for every choice of axes. The ballistic conductance is per area of the named plane. x lies along a, y in the plane of a and b, and z at right angles to both.", "tests": "Our tests, as shares of a Hall tensor's largest component (or of 0.5e-10 m³/C, if that is more), for assumed scattering: in the main method, finer meshes and sheets moved about 4,000 metals' tensors at 0 K by a median 0.3%, about one in 100 by over 10%, and the worst by 56%. Our own sum over the triangles stands in for the orbits where the usual sheets failed, where ρλ differs over tenfold between directions, or where the tensors at 0 and 295 K lie very far apart. In PBEsol, VASP with BoltzTraP2 repeated 131 cells of up to 8 atoms within a median 2.5% for equal paths and 5% for equal times, though a tenth were over about 20% off, and the worst 73%. The finer settings moved the mean transverse magnetoresistance at 100 T nm by a median 0.3% of itself and up to 20%, where it's over 0.001%. HSE06's k-mesh is twice as coarse as the others', and neither it nor the phonons' meshes were tested.", "lab_check": "Our Hall coefficients missed their lab check, which was fixed beforehand for equal paths. In 15 nonmagnetic compounds at room temperature, two of them silicides and none an aluminide, the main method's differed from the measured ones by a median 59%, with one sign wrong, and 5 of 14 elements' signs were wrong too. For equal times the compounds' differed by 57%, with no sign wrong. With the phonons' own scattering they differed by 39%, with no sign wrong, in the 14 that gave a value. Most of the measurements are of films or were read off figures, and three doubtful ones were left out. Other studies of three of our worst misses, which we looked for only afterwards, differ from those used by up to tenfold and lie nearer to ours, so these figures may overstate our errors up to twofold.", "series": ["The Ga–Nb system: Hall coefficients", "Crystals in I4/mcm with 2+8 Nb and 2+4 X in the primitive cell: Hall coefficients"], "doubts": ["Some of these results are doubtful; see the notes after them."], "with_the_phonons'_scattering": "Its phonons weren't calculated, so its stability is unchecked too.", "Hall_coefficient_at_295_K_for_assumed_scattering_1e-10_m3_C": {"r²SCAN": {"equal_mean_free_paths": {"field along a": 1.35, "field along c": -0.394, "mean": 0.767}, "equal_relaxation_times": {"field along a": 3.26, "field along c": 0.869, "mean": 2.46}}, "PBEsol": {"equal_mean_free_paths": {"field along a": 0.237, "field along c": -2.21, "mean": -0.578}, "equal_relaxation_times": {"field along a": 3.1, "field along c": -1.15, "mean": 1.68}}, "LAK": {"equal_mean_free_paths": {"field along a": 2.04, "field along c": 1.32, "mean": 1.8}, "equal_relaxation_times": {"field along a": 3.4, "field along c": 2.74, "mean": 3.18}}, "HSE06": {"equal_mean_free_paths": {"field along a": 2.53, "field along c": 0.815, "mean": 1.96}, "equal_relaxation_times": {"field along a": 3.18, "field along c": 2.91, "mean": 3.09}}, "r²SCAN with spin–orbit coupling": {"equal_mean_free_paths": {"field along a": 1.48, "field along c": -0.664, "mean": 0.767}, "equal_relaxation_times": {"field along a": 3.64, "field along c": 0.62, "mean": 2.63}}}, "its_mean_for_equal_paths": {"sign": "The methods disagree on its sign.", "range_across_methods_1e-10_m3_C": 2.54, "as_percent_of_their_mean_size": 220.0, "equal_times_give_the_opposite_sign_in": ["PBEsol"]}, "from_that_mean": {"r²SCAN": {"sign": "as of holes", "Hall_density_1e22_per_cm3": 8.13, "Hall_density_per_atom": 1.37, "Hall_mobility_for_each_nm_of_path_cm2_V_s": 0.35}, "LAK": {"sign": "as of holes", "Hall_density_1e22_per_cm3": 3.46, "Hall_density_per_atom": 0.582, "Hall_mobility_for_each_nm_of_path_cm2_V_s": 0.815}, "HSE06": {"sign": "as of holes", "Hall_density_1e22_per_cm3": 3.18, "Hall_density_per_atom": 0.535, "Hall_mobility_for_each_nm_of_path_cm2_V_s": 0.864}, "r²SCAN with spin–orbit coupling": {"sign": "as of holes", "Hall_density_1e22_per_cm3": 8.14, "Hall_density_per_atom": 1.37, "Hall_mobility_for_each_nm_of_path_cm2_V_s": 0.341}}, "by_band_in_r²SCAN_for_equal_paths": {"about": "The bands near the Fermi level, upwards in energy, but for those with next to no part. Two that a screw axis sticks together on a face of the zone count as one.", "bands": [{"percent_of_the_conductivity": 12.2, "part_of_the_mean_Hall_coefficient_1e-10_m3_C": 2.45}, {"percent_of_the_conductivity": 37.5, "part_of_the_mean_Hall_coefficient_1e-10_m3_C": 4.84}, {"percent_of_the_conductivity": 46.5, "part_of_the_mean_Hall_coefficient_1e-10_m3_C": -4.84}, {"percent_of_the_conductivity": 3.7, "part_of_the_mean_Hall_coefficient_1e-10_m3_C": -1.51}, {"percent_of_the_conductivity": 0.2, "part_of_the_mean_Hall_coefficient_1e-10_m3_C": -0.173}]}, "magnetoresistance": {"about": "The rise of the resistivity in a field, in % and to no finer than 0.001, for equal paths. It depends only on the field times the path. A mean is over fields and currents along x, y and z. These values have no lab check.", "transverse_mean": {"r²SCAN": {"100 T nm": 3.7, "1000 T nm": 71.0}, "PBEsol": {"100 T nm": 4.0, "1000 T nm": 78.0}, "LAK": {"100 T nm": 3.5, "1000 T nm": 68.0}, "HSE06": {"100 T nm": 3.5, "1000 T nm": 69.0}, "r²SCAN with spin–orbit coupling": {"100 T nm": 3.3, "1000 T nm": 70.0}}, "longitudinal_mean": {"r²SCAN": {"100 T nm": 2.0, "1000 T nm": 24.0}, "PBEsol": {"100 T nm": 2.0, "1000 T nm": 24.0}, "LAK": {"100 T nm": 2.0, "1000 T nm": 24.0}, "HSE06": {"100 T nm": 2.0, "1000 T nm": 24.0}, "r²SCAN with spin–orbit coupling": {"100 T nm": 1.6, "1000 T nm": 22.0}}, "in_r²SCAN_at_100_T_nm": {"field along x": {"current along x": 2.6, "current along y": 5.5, "current along z": 2.2}, "field along y": {"current along x": 5.5, "current along y": 2.6, "current along z": 2.2}, "field along z": {"current along x": 3.3, "current along y": 3.3, "current along z": 0.84}}}, "Fermi_surface": {"r²SCAN": {"rho_lambda_1e-16_ohm_m2": {"along a": 31.6, "along c": 13.6, "mean": 22.0}, "mean_speed_1e5_m_s": 3.47, "ballistic_conductance_1e15_S_m2": {"(001)": 0.441, "(100)": 0.254, "(110)": 0.255, "(101)": 0.426, "(111)": 0.411}}, "PBEsol": {"rho_lambda_1e-16_ohm_m2": {"along a": 31.4, "along c": 13.5, "mean": 21.7}, "mean_speed_1e5_m_s": 3.12, "ballistic_conductance_1e15_S_m2": {"(001)": 0.449, "(100)": 0.257, "(110)": 0.257, "(101)": 0.432, "(111)": 0.415}}, "LAK": {"rho_lambda_1e-16_ohm_m2": {"along a": 31.8, "along c": 13.8, "mean": 22.1}, "mean_speed_1e5_m_s": 3.63, "ballistic_conductance_1e15_S_m2": {"(001)": 0.437, "(100)": 0.252, "(110)": 0.254, "(101)": 0.423, "(111)": 0.408}}, "HSE06": {"rho_lambda_1e-16_ohm_m2": {"along a": 32.9, "along c": 14.0, "mean": 22.7}, "mean_speed_1e5_m_s": 4.36, "ballistic_conductance_1e15_S_m2": {"(001)": 0.428, "(100)": 0.243, "(110)": 0.246, "(101)": 0.414, "(111)": 0.4}}, "r²SCAN with spin–orbit coupling": {"rho_lambda_1e-16_ohm_m2": {"along a": 32.4, "along c": 13.9, "mean": 22.5}, "mean_speed_1e5_m_s": 3.38, "ballistic_conductance_1e15_S_m2": {"(001)": 0.431, "(100)": 0.248, "(110)": 0.25, "(101)": 0.417, "(111)": 0.402}}}, "at_0_K": {"Hall_coefficient_1e-10_m3_C": {"r²SCAN": {"equal_mean_free_paths": {"field along a": 2.68, "field along c": 2.6, "mean": 2.65}, "equal_relaxation_times": {"field along a": 3.86, "field along c": 1.98, "mean": 3.23}}}, "largest_change_of_a_component_with_finer_meshes_and_sheets_in_r²SCAN": {"equal_mean_free_paths": {"1e-10_m3_C": 0.17, "percent_of_the_largest_component": 6.5}, "equal_relaxation_times": {"1e-10_m3_C": 0.083, "percent_of_the_largest_component": 2.2}}}, "copper_calculated_likewise": {"Hall_coefficient_at_295_K_1e-10_m3_C": {"with_the_phonons'_scattering": {"r²SCAN": -0.399, "PBEsol": -0.389, "RPBE": -0.477}, "equal_mean_free_paths": {"r²SCAN": -0.357, "PBEsol": -0.358, "LAK": -0.35, "HSE06": -0.375}, "equal_relaxation_times": {"r²SCAN": -0.452, "PBEsol": -0.453, "LAK": -0.444, "HSE06": -0.472}}, "transverse_magnetoresistance_at_100_T_nm_percent": {"r²SCAN": 0.027, "PBEsol": 0.027, "LAK": 0.027, "HSE06": 0.028}}, "structure_in_r²SCAN": {"conventional_cell": {"lengths_A": [10.317, 10.317, 5.0548], "angles_deg": [90.0, 90.0, 90.0]}, "primitive_vectors_A": [[-5.1585, 5.1585, 2.5274], [5.1585, -5.1585, 2.5274], [5.1585, 5.1585, -2.5274]], "fractional_sites": [["Nb", 0.75, 0.25, 0.5], ["Nb", 0.25, 0.75, 0.5], ["Nb", 0.2208, 0.0759, 0.2967], ["Nb", 0.7792, 0.9241, 0.7033], ["Nb", 0.0759, 0.7792, 0.8551], ["Nb", 0.9241, 0.2208, 0.1449], ["Nb", 0.7208, 0.4241, 0.1449], ["Nb", 0.2792, 0.5759, 0.8551], ["Nb", 0.5759, 0.7208, 0.2967], ["Nb", 0.4241, 0.2792, 0.7033], ["Ga", 0.25, 0.25, 0.0], ["Ga", 0.75, 0.75, 0.0], ["Ga", 0.6652, 0.1652, 0.8304], ["Ga", 0.3348, 0.8348, 0.1696], ["Ga", 0.1652, 0.3348, 0.5], ["Ga", 0.8348, 0.6652, 0.5]]}, "notes_on_the_results": {"doubts": ["In HSE06 the program warned of a possible lower state, with a gap or unpaired spins, though true metals can get that warning too. None was searched for.", "For a field along at least one axis, the Hall coefficient's sign depends on the scattering.", "At 0 K, finer settings move r²SCAN's Hall tensor for equal paths by over 5% of its largest component.", "In r²SCAN its bands' parts of the mean Hall coefficient for equal paths nearly cancel, so unequal scattering could change even its sign.", "In r²SCAN its ρλ differs 2.3-fold between directions, so a polycrystal's Hall coefficient can lie far from this mean.", "In r²SCAN, PBEsol and r²SCAN with spin–orbit coupling the Hall tensor's terms change sharply with energy, which our row of energies may not resolve, so at 295 K it may be 10% off or more."]}, "run_times": ["r²SCAN relaxation of the crystal, with a search for lower electronic states, in our DFT code (16 atoms): 513 s on 32 vCPUs (AMD EPYC).", "r²SCAN Fermi sheets at 295 K, with their orbits in a magnetic field, in our DFT code, in which at least one calculation stopped for want of memory: 204 s on 16 vCPUs (Intel Xeon).", "r²SCAN Fermi sheets at 295 K, with their orbits in a magnetic field, in our DFT code (16 atoms): 185 s on 16 vCPUs (AMD EPYC 9755).", "r²SCAN Fermi sheets at 0 K, with their orbits in a magnetic field, in our DFT code, 2 runs (16 atoms): 110 to 171 s each on 16 vCPUs (Intel Xeon).", "PBEsol Fermi sheets at 295 K, with their orbits in a magnetic field, in our DFT code, in which at least one calculation stopped for want of memory: 315 s on 16 vCPUs (Intel Xeon).", "PBEsol Fermi sheets at 295 K, with their orbits in a magnetic field, in our DFT code (16 atoms): 166 s on 16 vCPUs (Intel Xeon).", "LAK Fermi sheets at 295 K, with their orbits in a magnetic field, in our DFT code, in which at least one calculation stopped for want of memory: 270 s on 16 vCPUs (Intel Xeon).", "LAK Fermi sheets at 295 K, with their orbits in a magnetic field, in our DFT code (16 atoms): 83 s on 16 vCPUs (AMD EPYC).", "HSE06 Fermi sheets at 295 K, with their orbits in a magnetic field, in our DFT code, in which at least one calculation stopped for want of memory: 310 s on 16 vCPUs (Intel Xeon).", "HSE06 Fermi sheets at 295 K, with their orbits in a magnetic field, in our DFT code (16 atoms): 140 s on 16 vCPUs (Intel Xeon).", "r²SCAN with spin–orbit coupling Fermi sheets at 295 K, with their orbits in a magnetic field, in our DFT code, in which at least one calculation stopped for want of memory: 429 s on 16 vCPUs (AMD EPYC).", "r²SCAN with spin–orbit coupling Fermi sheets at 295 K, with their orbits in a magnetic field, in our DFT code (16 atoms): 261 s on 16 vCPUs (AMD EPYC 9755).", "r²SCAN Fermi sheets at 295 K, for the sum over their triangles, in our DFT code (16 atoms): 817 s on 16 vCPUs (Intel Xeon).", "PBEsol Fermi sheets at 295 K, for the sum over their triangles, in our DFT code (16 atoms): 846 s on 16 vCPUs (Intel Xeon).", "LAK Fermi sheets at 295 K, for the sum over their triangles, in our DFT code (16 atoms): 715 s on 16 vCPUs (Intel Xeon).", "HSE06 Fermi sheets at 295 K, for the sum over their triangles, in our DFT code (16 atoms): 2,425 s on 16 vCPUs (Intel Xeon).", "r²SCAN with spin–orbit coupling Fermi sheets at 295 K, for the sum over their triangles, in our DFT code, in which at least one calculation stopped for want of memory: 207 s on 16 vCPUs (AMD EPYC).", "r²SCAN with spin–orbit coupling Fermi sheets at 295 K, for the sum over their triangles, in our DFT code (16 atoms): 1,846 s on 32 vCPUs (Intel Xeon)."]}